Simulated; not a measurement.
{"fragment": "Al(C2H5)Cp", "formula": "AlC7H10", "abbreviations": {"Cp": "cyclopentadienyl, C5H5"}, "face": "θ-CuAl₂(001)", "about": "Part of a network of reactions for the thermal atomic layer deposition of CuAl2 on itself. The slab was cut from the crystal at rev-vdW-DF2's lattice (a = 6.044, c = 4.870 Å), and is 7.1 Å thick, with its lowest 55% of atoms held and Al outermost. In rev-vdW-DF2 it had the lowest surface energy of 29 endings of 9 low-index faces that aren't polar, each in its smallest cell, at chemical potentials midway between those of the film's equilibria with its two neighbouring solids. In rev-vdW-DF2's tests of this slab with Cl, CO and an adatom, a finer k-mesh than the energies' moved an energy of adsorption by up to 0.07 eV (5.8%), a wider cell (where the site was the same) by 0.02 eV (1.8%), and more held layers by 0.10 eV (8.0%), where the percentages are of those energies' mean size. The film is taken to be this form of the crystal, though it may grow in another, or be amorphous.", "method": "Plane-wave PAW DFT. rev-vdW-DF2 made the structures and vibrations, from starts that learned potentials proposed, and r²SCAN+rVV10, optB88-vdW and RPBE are single points on those structures. optB88-vdW is close kin to rev-vdW-DF2, so their agreement shows little, and RPBE has no dispersion, so it binds large fragments too weakly. A star marks what is adsorbed. Each fragment is alone in its cell on a clean face, where a film that grows is crowded and rough. Energies are electronic, with no zero-point energy unless they say so. The slab is Al64Cu24, with its lowest 48 atoms held, in a cell of 1.46 nm² by 25 Å, with a dipole correction. Its k-mesh is 3×3 for structures and 3×3 for energies, which are extrapolated from a Gaussian smearing of 0.2 eV. Each energy had a search for lower electronic states. rev-vdW-DF2's also tested for a magnet, and the other methods have spin only where it found one. Free molecules and solids were relaxed in rev-vdW-DF2 too, in cells and meshes of their own, and each method has one cutoff for them and the slab. Atoms count as bonded within 1.22 times the sum of their covalent radii plus 0.1 Å, and hollows of different stacking aren't told apart. Wavenumbers are with the slab held still, so by the reduced mass the stretch of a bond to one of its atoms is too low, by up to about half where that atom is much the lighter.", "search": "The learned potential PET-MAD relaxed 112 starts, which were made by docking it at random sites. It then tried 96 changes to the lowest. Another learned potential relaxed 144 more starts. DFT relaxed 5 of the proposed structures.", "known_errors": ["Against 9 binding energies of H, O and small molecules on Ru, Rh and Ir, derived from measurements, the mean absolute error was 0.33 eV (29% of the mean size) in rev-vdW-DF2, 0.49 (43%) in r²SCAN+rVV10, 0.33 (29%) in optB88-vdW and 0.29 (25%) in RPBE. In rev-vdW-DF2, all of them were too strong. RPBE's error is mostly that of NH₃ and two alkanes, which it binds too weakly or not at all. In rev-vdW-DF2, 7 differences between them of over 0.2 eV (0.61 on average) were 25% off, and 100% had the right sign. So rev-vdW-DF2 missed our pass mark (0.2 eV and 25%, with differences under 50% off and 85% right in sign). Trends between faces are barely tested. No measured case had a halogen, a precursor or a large ligand, or was on Mo or a compound.", "In all 26 whole reactions that were checked against tabulated enthalpies (of metal halides, carbonyls and RuO₄), all four methods put the way from the gaseous precursor to the film too far uphill, by a mean 1.6 to 1.9 eV a molecule (47% to 57% of the mean size). Their spread doesn't show this error, and how it's shared among the steps is unknown.", "A random 75 early fragments were searched again, about three times as hard and from another seed. In rev-vdW-DF2 that found a state over 0.1 eV lower (3% of a mean formation energy) in 6 of them, by at most 0.8 eV. The larger ones among them had had about 50 to 65 starts on PET-MAD, where later ones have 112."], "first_starts_that_became_something_else_on_PET-MAD": {"Al(Cp)* + C2H5*": 14}, "formation_energy_eV": {"reaction": "Al(solid) + 7 CH4(g) → Al(C2H5)(Cp)* + 9 H2(g)", "rev-vdW-DF2": 6.32, "r²SCAN+rVV10": 7.19, "optB88-vdW": 6.05, "RPBE": 8.18, "range": "2.13 eV, 31% of their mean size (1.14 eV without RPBE)", "signs": "agree"}, "in_rev-vdW-DF2": {"bonded": "Al to 2 Al; C to 1 Al (×3)", "bonds_to_the_slab_Å": {"Al1–Al(s)": [2.6, 2.6], "C9–Al(s)": [2.02], "C15–Al(s)": [2.06], "C17–Al(s)": [2.05]}, "own_bonds_Å": {"Al1–C2": 2.0, "C2–C5": 1.54, "C9–C11": 1.49, "C11–C13": 1.37, "C13–C15": 1.48, "C9–C17": 1.56, "C15–C17": 1.55}, "bader_charge_e": "not given, as its basins were doubtful", "work_function_eV": {"clean": 4.06, "with_it": 3.92}, "largest_move_of_a_slab_atom_Å": 0.69, "poses_and_their_eV_above_it_on_the_structures_mesh": [["Al to 2 Al; C to 1 Al (×3)", 0.0], ["Al to 2 Al and 1 Cu; C to 1 Al (×3)", 0.09]], "structure_Å": "Al1 0.00 0.00 2.19; C2 -0.05 0.88 3.98; H3 -0.76 0.33 4.62; H4 0.94 0.78 4.47; C5 -0.45 2.35 3.88; H6 -0.51 2.84 4.87; H7 -1.44 2.48 3.40; H8 0.27 2.93 3.28; C9 -0.45 -3.62 2.08; H10 -1.25 -4.29 2.44; C11 -0.15 -2.49 2.99; H12 -0.90 -2.01 3.63; C13 1.20 -2.23 3.01; H14 1.70 -1.50 3.65; C15 1.92 -3.16 2.11; H16 2.91 -3.47 2.48; C17 0.93 -4.32 1.86; H18 1.06 -5.10 2.65; Al(s) 1.64 0.58 0.26; Al(s) -1.76 -0.19 0.29; Al(s) -1.05 -2.95 0.27; Al(s) 2.35 -2.28 0.30; Al(s) 1.30 -5.29 0.09"}, "run_times": ["a search for a fragment's poses with the learned potential PET-MAD (106 atoms): 1,372 s on 16 vCPUs (Intel Xeon).", "relaxations with a learned potential, and not DFT (106 atoms): 30 s on one shared H100.", "rev-vdW-DF2 relaxation of a slab, 6 runs (88 to 106 atoms): 45 to 1,117 s each on 16 vCPUs (AMD EPYC).", "rev-vdW-DF2 single point on a slab, with a search for lower electronic states, 4 runs (88 to 106 atoms): 29 to 611 s each on 16 vCPUs (AMD EPYC, Intel Xeon).", "r²SCAN+rVV10 single point on a slab, with a search for lower electronic states, 2 runs (88 to 106 atoms): 112 to 336 s each on 16 vCPUs (AMD EPYC, Intel Xeon).", "optB88-vdW single point on a slab, with a search for lower electronic states, 2 runs (88 to 106 atoms): 32 to 46 s each on 16 vCPUs (AMD EPYC).", "RPBE single point on a slab, with a search for lower electronic states, 2 runs (88 to 106 atoms): 32 to 34 s each on 16 vCPUs (AMD EPYC).", "rev-vdW-DF2 force constants of an adsorbate by finite differences in the DFT code, 3 runs (106 atoms): 1,035 to 1,360 s each on 16 vCPUs (AMD EPYC, Intel Xeon)."]}